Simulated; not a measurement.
{"formula": "HfB12", "space_group": "Fm-3m", "property": "Bader charges", "method": {"name": "r²SCAN, with Bader's analysis of the density", "program": "our DFT code", "known_error": "In our tests on over 100 crystals, our DFT code's and VASP's mean charges of an element differed by 0.01 e in the median, and by about 0.3 e at most, in perchlorates, where our DFT code's match a calculation with all the electrons."}, "notes": ["A Bader charge is not an oxidation state: in a salt it's usually smaller, and in an alloy it also counts how the atoms share the space.", "Our own script averages the atoms' charges, and gives any maximum of the density on a bond between two like atoms of a non-metal or metalloid to those atoms.", "Electrons between the atoms, as in an electride, count as an atom's unless the density has a maximum there.", "The values leave out spin–orbit coupling."], "values": {"mean_charges_e": {"Hf": 2.08, "B": -0.17}, "mean_basin_volumes_Å3": {"Hf": 11.8, "B": 7.4}}, "structure": {"cell": {"a": 7.373}, "sites": [["Hf", "4a", 0, 0, 0], ["B", "48i", 0.5, 0.1698, 0.1698]], "relaxed_in": "r²SCAN", "starting_structure": "a calculated one from the Materials Project"}, "ground_state": {"method": "r²SCAN", "program": "our DFT code", "energy_above_hull_meV_per_atom": 52, "magnetic_order": "none"}, "run_times": {"this_property": ["Our DFT code, r²SCAN single point with Bader charges (13 atoms, 1,024 k-points): 29 s on 4 vCPUs (Intel Xeon)."]}}